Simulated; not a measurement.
{"formula": "La2IrPt3As4", "space_group": "P-4m2", "property": "orbital make-up of the electronic states", "method": {"name": "r²SCAN, with Löwdin's projections of the states", "program": "our DFT code", "known_error": "In our tests on 61 crystals, our DFT code and VASP agreed within 0.05 eV on a centre and 1 point on a share nine times in ten, but another choice of orbitals often changes a share by 10 to 60% of itself, and typically moves a centre by 0.1 eV, or by 0.3 for an early metal's d and 0.7 for a metal's p."}, "notes": ["Our DFT code projects the states on free atoms' orbitals, made orthogonal by Löwdin's method, and our own script averages over energy, so counts and shares are approximate.", "A shell's centre is the mean energy of the middle 80% of its filled states, over all its element's atoms, and its marks are the means around their 10% and 90% points. Its count includes its share of the bonds, so a formally empty shell has one too.", "Energies are from the Fermi level, and states are counted down to −12 eV, or −17 for La 5d, As 4s and As 4p. A shell may have gaps between its marks, so its centre is a mean and needn't be a level. Weight in a distant band can pull a mark far out, and the centre too.", "Densities of states are of both spins, and are converged to about 5%, except beside narrow peaks and in dips. Those at the Fermi level are averaged over about 0.1 eV, so beside a steep edge they take in its tail.", "The rest of the states lies in shells that aren't named, such as most elements' outer s, or in no orbital, as between the atoms. Most metals' empty p shells aren't projected on, so their neighbours' counts and shares take in part of that weight.", "The d shell of La is wide enough to take in part of the neighbours' states, so its weight in the filled states and at the Fermi level can be too high.", "The f shell of La is empty in the free atom, so its count is mixed in from other states, and its weight in the filled states and at the Fermi level depends much on the projection.", "These states are calculated without spin–orbit coupling, which would split Ir 5d and Pt 5d."], "caution": "The crystal's structure or ground state is in some doubt; see the notes after the results.", "values": {"filled_shells": {"La 5d": {"electrons_per_atom": 2.2, "centre_eV": -3.11, "lower_mark_eV": null, "upper_mark_eV": -0.5}, "La 4f": {"electrons_per_atom": 0.2, "centre_eV": -2.08, "lower_mark_eV": -5.3, "upper_mark_eV": -0.3}, "Ir 5d": {"electrons_per_atom": 8.0, "centre_eV": -2.75, "lower_mark_eV": -5.2, "upper_mark_eV": -0.6}, "Pt 5d": {"electrons_per_atom": 8.8, "centre_eV": -4.13, "lower_mark_eV": -6.1, "upper_mark_eV": -1.9}, "As 4s": {"electrons_per_atom": 1.6, "centre_eV": -11.96, "lower_mark_eV": -13.2, "upper_mark_eV": -4.7}, "As 4p": {"electrons_per_atom": 3.5, "centre_eV": -4.68, "lower_mark_eV": -7.0, "upper_mark_eV": -1.1}}, "states_at_the_fermi_level_per_eV_per_atom": 0.31, "mean_states_per_eV_per_atom_in_ranges_from_the_fermi_level": {"−1.5 to 0 eV": 0.48, "−0.3 to 0 eV": 0.41, "0 to 0.3 eV": 0.41, "0 to 1.5 eV": 0.4}, "shares_at_the_fermi_level_percent": {"Ir 5d": 29, "As 4p": 22, "Pt 5d": 20, "La 5d": 16, "La 4f": 3, "As 4s": 3, "the rest": 7}, "states_at_the_fermi_level_per_eV_per_atom_of_its_element": {"La 5d": 0.24, "La 4f": 0.052, "Ir 5d": 0.88, "Pt 5d": 0.2, "As 4s": 0.026, "As 4p": 0.17}}, "structure": {"cell": {"a": 4.447, "c": 9.885}, "sites": [["La", "2g", 0, 0.5, 0.2485], ["Ir", "1a", 0, 0, 0], ["Pt", "1b", 0.5, 0.5, 0], ["Pt", "2g", 0, 0.5, 0.619], ["As", "1c", 0.5, 0.5, 0.5], ["As", "1d", 0, 0, 0.5], ["As", "2g", 0, 0.5, 0.8707]], "relaxed_in": "r²SCAN", "starting_structure": "a calculated one from the Alexandria database"}, "ground_state": {"method": "r²SCAN", "program": "our DFT code", "energy_above_hull_meV_per_atom": 135, "magnetic_order": "ferromagnetic", "kind_of_order_is_decided_in_this_method": false}, "notes_on_the_results": {"notes": ["Part of La 5d lies far down, among the s bands, which pull its lower mark down to −9.3 eV, so that isn't given as a value.", "Within 1.5 eV of the Fermi level the density of states, per eV and atom and averaged over about 0.1 eV, is highest (0.80) at −0.45 eV. It stays above half of that from −0.78 to −0.12 eV. Within 1.5 eV of the Fermi level it is lowest (0.29) at −0.90 eV.", "The remaining notes are on the crystal's structure and ground state.", "The magnetic order is undecided, since the lowest states are too close to rank with confidence. DFT often gives a metal weak moments that the real one lacks, so this one's may not be real."]}, "run_times": {"this_property": ["Our DFT code, r²SCAN single point with density of states (10 atoms, 256 k-points, 1,575-point k-mesh for the density of states, spin-polarised): 64 s on 16 vCPUs (AMD EPYC)."]}}